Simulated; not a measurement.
{"material": "amorphous Pb₅₀Ta₅₀ oxide", "nominal_atomic_percent": {"O": 63.64, "Pb": 18.18, "Ta": 18.18}, "how_its_cells_were_made": "The learned potential PET-MAD-S 1.6 cooled 6 melts of about 99 atoms (starting temperature 4300 to 4500 K) at 94 to 99 K/ps, with its pressure corrected to DFT's, to 45% of their starting temperature, and then to 300 K in a few ps. VASP, in r²SCAN+rVV10 without spin, then relaxed each glass's atoms and volume at 0 K. Springs kept the hot anions from pairing. So fast a quench leaves more disorder than a real glass has, and the composition may really crystallise or unmix.", "cell": "Number 6 of 6. One cell's values scatter about the glass's.", "atoms_in_the_cell": {"O": 63, "Pb": 18, "Ta": 18}, "structure": {"method": "A learned potential's quench, last relaxed in r²SCAN+rVV10 by our DFT code.", "cubic_cell_side_angstrom": 12.042, "positions_angstrom": {"O": [[4.15, 6.53, 3.11], [3.68, 8.54, 1.56], [11.05, 7.86, 10.78], [6.28, 0.94, 1.1], [5.89, 5.63, 4.86], [5.03, 5.56, 0.09], [2.84, 4.82, 1.83], [10.65, 1.12, 7.71], [2.38, 6.57, 0.18], [5.92, 8.56, 5.94], [3.83, 11.31, 1.99], [7.6, 4.1, 6.25], [8.85, 8.74, 1.58], [10.6, 1.85, 5.0], [5.67, 11.08, 3.85], [10.49, 11.04, 0.01], [8.03, 1.32, 4.09], [7.91, 1.33, 10.96], [0.38, 5.3, 10.35], [6.2, 9.79, 1.09], [1.77, 3.89, 7.94], [5.74, 2.2, 5.43], [4.46, 2.93, 0.46], [3.66, 3.96, 5.68], [9.52, 0.61, 1.87], [0.8, 8.06, 5.44], [6.89, 7.65, 11.58], [11.11, 5.82, 8.07], [6.67, 5.63, 9.59], [11.84, 1.45, 11.78], [6.61, 11.29, 6.49], [1.38, 6.15, 3.42], [11.12, 8.26, 8.07], [10.88, 9.07, 3.64], [6.28, 8.18, 3.1], [3.7, 10.82, 6.37], [3.59, 6.97, 5.95], [0.89, 1.55, 6.2], [7.0, 3.78, 11.86], [0.06, 11.87, 4.45], [3.08, 4.92, 10.18], [2.43, 1.21, 3.67], [10.88, 6.36, 2.65], [5.0, 1.4, 10.4], [1.6, 7.61, 9.18], [1.95, 3.21, 11.63], [9.29, 8.69, 6.3], [11.62, 2.96, 9.49], [10.73, 6.44, 5.24], [0.75, 3.64, 4.2], [7.31, 6.1, 1.55], [9.61, 11.36, 5.91], [11.66, 1.71, 2.6], [9.44, 3.64, 2.82], [8.75, 3.63, 8.82], [0.74, 11.27, 1.54], [1.99, 1.73, 9.47], [12.03, 10.8, 7.24], [8.94, 5.55, 11.22], [1.18, 8.32, 2.44], [8.48, 6.33, 7.5], [5.62, 4.16, 7.77], [4.1, 9.09, 4.16]], "Pb": [[9.72, 10.11, 8.02], [9.59, 3.33, 11.0], [11.97, 0.63, 9.62], [1.81, 9.18, 7.08], [8.87, 9.83, 4.37], [3.56, 7.13, 10.28], [1.84, 5.31, 5.81], [8.93, 5.71, 3.52], [10.87, 3.37, 7.33], [1.76, 10.63, 3.41], [0.23, 4.47, 2.15], [8.1, 11.5, 0.32], [11.1, 8.88, 0.78], [4.89, 1.15, 3.07], [2.94, 1.95, 7.28], [5.54, 4.79, 2.36], [3.04, 1.07, 11.49], [7.69, 1.22, 6.34]], "Ta": [[11.3, 0.12, 6.2], [3.4, 4.47, 0.06], [11.37, 0.31, 1.07], [9.61, 1.89, 3.37], [2.6, 6.97, 2.03], [5.52, 3.97, 5.9], [4.82, 9.82, 2.41], [6.27, 2.01, 11.63], [7.14, 5.72, 11.41], [4.92, 7.34, 4.8], [1.37, 3.72, 9.77], [11.93, 6.94, 9.5], [10.13, 7.05, 6.89], [5.3, 10.36, 5.62], [7.53, 4.77, 8.04], [7.18, 8.1, 1.39], [0.8, 1.77, 4.23], [11.96, 7.56, 3.85]]}}, "density": {"method": "The volume that VASP's r²SCAN+rVV10 gave after the learned potential's quench.", "known_error": "It was 4% from the measured density (root mean square) in 45 oxide glasses and dense films.", "g_per_cm3": 7.6}, "thermal_conductivity": {"method": "Calculated by the harmonic theory of Allen and Feldman, in r²SCAN+rVV10 without spin, by our plane-wave PAW DFT code. That relaxed the cell's atoms again at its volume, to 0.003 eV/Å, and found its force constants by perturbation theory, at 500 eV and Γ. They were interpolated to 4×4×4 wavevectors, with the long-ranged forces of the Born charges. A mode's diffusivity sums its couplings to the others by the heat flux, and we gave that sum's delta function a Gaussian's standard deviation of 0.86 meV, which is four spacings of the lower half of the modes. The modes have Bose–Einstein statistics, and the structure is frozen at every temperature. Anharmonicity, the long free paths of sound waves, any electrons' heat and a film's interfaces are left out.", "known_error": "It usually reads low, and it failed its check on films. For about 55 bulk oxide glasses at room temperature, it gave a median 0.8 of the measured value, and 0.65 to 1.1 for eight in ten. About a quarter of those were measured as diffusivities, which we multiplied by our own heat capacities. For 19 oxide and nitride films the median was 0.8 too, but that range was 0.5 to 1.6, and it predicted the changes between one laboratory's films no better than assuming none. In–Zn and In–Ga–Zn oxides read 0.45 to 0.75, and no oxide of Hf or Zr could be checked. Other temperatures are nearly unchecked, and the cold values can be much lower still, as Si₃N₄'s was at 100 K.", "cautions": ["Some of these results are doubtful; see the notes after them."], "at_300_k_w_per_m_k": 0.388, "along_x_y_and_z_at_300_k_w_per_m_k": [0.403, 0.404, 0.358], "by_temperature_w_per_m_k": {"100 K": 0.223, "150 K": 0.283, "200 K": 0.328, "250 K": 0.363, "300 K": 0.388, "400 K": 0.421, "500 K": 0.44, "600 K": 0.452}, "notes_on_the_results": {"cautions": ["In this cell, some interpolated modes away from Γ are imaginary, and are left out."]}}, "dielectric_response": {"method": "Perturbation theory in r²SCAN+rVV10 by our DFT code, on a shifted 2×2×2 mesh, with the ions' part from the harmonic modes at Γ. One soft mode can dominate that part in a cell.", "known_error": "These weren't themselves checked against measurements. In 356 oxide cells both constants were a median 2% above those of a method in VASP, whose static constant erred by about 25% against measured oxides. That one was 1.6 to 1.8 times too high for five of nine films with much La or Zr, and only 0.4 to 0.6 of the four highest measured constants, those of Nb₂O₅, SrTa₂O₆, LaLuO₃ and a bismuth borate.", "electronic_dielectric_constant": 4.09, "static_dielectric_constant": 20.8, "mean_born_charges_e": {"O": -2.38, "Pb": 3.08, "Ta": 5.27}}, "run_times": ["r²SCAN+rVV10 relaxation, perturbation theory with a field and Allen–Feldman sums in our DFT code (99 atoms): 809 s on 16 vCPUs (AMD EPYC)."]}